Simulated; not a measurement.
{"formula": "LiTlP2O7", "space_group": "P2_1", "property": "refractive index and optical absorption", "method": {"name": "r²SCAN by independent particles, moved to HSE06's gap, without excitons, local fields, phonons or spin–orbit coupling", "program": "dft", "known_error": "In our tests on 54 crystals with direct gaps over 1.2 eV, it missed the refractive index measured below the gap by 3% on average, while Abbe numbers were about a quarter too high, and absorption near the edge was often only half the measured."}, "notes": ["If p, d or f levels of Tl form a band edge, spin–orbit coupling mixes them, which can brighten a weak or forbidden transition, though not one that parity forbids, and can shrink the spread between polarisations.", "The remaining notes are on the crystal's structure and ground state.", "The gap in r²SCAN is typically 20 to 30% too narrow, by our tests."], "values": {"refractive_index_at_long_wavelengths": 1.69, "electronic_permittivity": 2.84, "refractive_index_at_589_nm": 1.71, "refractive_index_at_589_nm_by_polarisation": {"at 33° from c": 1.69, "at 13° from a": 1.71, "along b": 1.73}, "birefringence_at_long_wavelengths": 0.044, "birefringence_at_589_nm": 0.048, "abbe_number": 38, "onset_of_direct_absorption_at_1_per_μm_eV": 4.78, "onset_above_band_gap_eV": 0.52, "onset_of_direct_absorption_at_10_per_μm_eV": 5.11, "direct_absorption_at_589_nm_per_μm": 0, "efficiency_of_an_ideal_solar_cell_0.5_μm_thick_by_direct_absorption_percent": 0.0}, "structure": {"cell": {"a": 4.908, "b": 8.637, "c": 7.219, "beta": 110}, "sites": [["Li", "2a", 0.1867, 0, 0.1589], ["Tl", "2a", 0.2149, 0.3543, 0.2385], ["P", "2a", 0.1887, 0.0644, 0.5753], ["P", "2a", 0.4103, 0.6737, 0.0384], ["O", "2a", 0.0962, 0.5528, 0.3865], ["O", "2a", 0.1503, 0.1347, 0.3744], ["O", "2a", 0.2283, 0.5268, 0.0057], ["O", "2a", 0.227, 0.8207, 0.0046], ["O", "2a", 0.3321, 0.9063, 0.5943], ["O", "2a", 0.383, 0.1687, 0.0772], ["O", "2a", 0.3974, 0.184, 0.7308]], "relaxed_in": "r²SCAN", "starting_structure": "a guess, made by putting other elements into another crystal's structure, and relaxing or resizing it with learned potentials"}, "ground_state": {"method": "r²SCAN", "program": "dft", "energy_above_hull_meV_per_atom": 0, "magnetic_order": "none"}, "notes_on_the_results": {"notes": ["Every transition is moved up by 1.17 eV, which makes the least direct gap 4.56 eV, as in HSE06. The band gap in HSE06 is 4.26 eV, and without phonons nothing is absorbed between the two.", "The transition across r²SCAN's least direct gap, at Γ, is weak: its Kane energy 2|p|²/m is 0.01 eV, as a mean over polarisations. The first transition at that point whose mean Kane energy is 1 eV or more lies 1.20 eV higher.", "Some polarisation reaches 1 per μm at 4.71 eV, and at 5.00 eV all of them do, a spread of 0.28 eV. The first polarisation lies at 31° from c and the last at 53° from c, 84° apart.", "Up to 12 eV, the mean ε₂, smoothed by 0.1 eV, has peaks of 1.8 at 5.5 eV, 1.9 at 6.4 eV, 0.81 at 8.0 eV and 2.9 at 11.1 eV.", "The onsets share the error of HSE06's gap. In our tests on crystals other than halides to which it gave 4 to 6 eV, HSE06 missed 14 measured band gaps by 0.4 eV on average, nearly always too narrow, and 28 edges of absorption by as much, either way."]}, "run_times": {"this_property": ["HSE06 single point with band energies (22 atoms, 24 k-points, bands at 6 k-points): 32 s on 16 vCPUs (Intel Xeon).", "r²SCAN single point with independent-particle optics (22 atoms, 60 k-points, 30-point k-mesh for the optics, 132 bands, k·p interpolation between the k-points): 91 s on 4 vCPUs (Intel Xeon).", "r²SCAN single point with independent-particle optics (22 atoms, 60 k-points, 1 k-point for the optics, 34 empty bands): 47 s on 4 vCPUs (Intel Xeon).", "Together these used 18 vCPU-minutes."]}}